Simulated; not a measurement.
{"formula": "La2RhAg2", "space_group": "C2/m", "property": "optical response and colour of a metal", "method": {"name": "r²SCAN", "program": "dft", "known_error": "In our tests on 21 metals, its reflectance near 633 nm missed the measured one by 4 percentage points in the median, but by 19 to 28 in copper, TiN and AuAl₂, and in an earlier test by 38 in VN."}, "notes": ["The spectrum is that of independent particles, without local fields or spin–orbit coupling. The free electrons' damping isn't calculated, but taken as 0.1 eV. The transitions between bands are smeared by 0.1 eV, and their lifetimes, which would smooth peaks and dips, are left out.", "A reflectance is a flat surface's at normal incidence, and the colour is that of its mirror reflection in daylight. They and ε are means over polarisations. The film is free-standing and has that mean ε, and the sunlight is AM1.5G. The sphere is far smaller than the wavelength, and a value for a range is a mean over photon energy.", "r²SCAN puts the filled d bands of Ag too high, so any transitions from them begin too low, in a true metal by some tenths of an eV. r²SCAN misplaces the f levels of La, so the transitions from or to them are unreliable.", "The lowest plasmon is taken as the first energy at which ε₁ rises through zero with an ε₂ under 2, or under 5 if that zero is sharp. The strongest peak of energy loss can lie far higher. Over 8 eV ε₁ often grazes zero, so the plasmon can be many eV wide, and another zero could have counted. Its energy hasn't been tested against measurement."], "values": {"unscreened_plasma_energy_of_free_electrons_eV": 2.84, "least_unscreened_plasma_energy_over_polarisations_eV": 2.39, "polarisation_of_plasmon_and_onset": "in the direction in which the crystal conducts best", "lowest_plasmon_eV": 10.78, "interband_onset_eV": null, "reflectance_percent": {"450 nm": 49, "550 nm": 47, "633 nm": 50, "650 nm": 51}, "permittivity_at_633_nm": {"ε1": -0.51, "ε2": 15}, "interband_ε2": {"0.5 eV": 69, "0.75 eV": 41, "1 eV": 26, "1.25 eV": 22, "1.5 eV": 21, "2 eV": 15, "3 eV": 13, "5 eV": 5.6}, "plasmonic_quality_−ε1/ε2_at_633_nm": 0.03, "colour_CIELAB": {"L*": 75, "a*": 2, "b*": -1, "C*": 3}, "sunlight_absorbed_by_an_opaque_piece_percent": 45, "daylight_through_a_10_nm_film_percent": 30, "width_of_hyperbolic_range_eV": 0.0, "absorption_of_a_small_sphere_in_water_um2_per_um3": {"400 to 700 nm": 17, "700 to 1350 nm": 6.4}, "mean_interband_ε2_from_800_to_2500_nm": 32}, "structure": {"cell": {"a": 10.88, "b": 4.027, "c": 11.938, "beta": 108.43}, "sites": [["La", "4i", 0.0032, 0, 0.3391], ["La", "4i", 0.1895, 0, 0.13], ["Rh", "4i", 0.3095, 0, 0.6995], ["Ag", "4i", 0.3275, 0, 0.4552], ["Ag", "4i", 0.4603, 0, 0.1041]], "relaxed_in": "r²SCAN", "starting_structure": "a calculated one from the Alexandria database"}, "ground_state": {"method": "r²SCAN", "program": "dft", "energy_above_hull_meV_per_atom": 61, "magnetic_order": "none"}, "notes_on_the_results": {"notes": ["The free electrons' plasma energy is 2.84 eV (3.1 along b, 2.9 at 4° from c and 2.4 nearly perpendicular to the bc plane). The plasmon is given for light polarised in the direction in which the crystal conducts best. That polarisation's ε₁ first rises through zero at 1.27 eV, but with an ε₂ of 23 that is too damped to count as a plasmon. The lowest zero that is sharp, or has little loss, is the plasmon at 10.78 eV.", "For light polarised in the direction in which the crystal conducts best, the ε₂ of the transitions between bands is already over 1 at 0.3 eV, the lowest energy that is looked at, so no onset is given. A clear window, in which it stays under 1 just above the plasmon, is looked for only where the plasmon lies under 5 eV.", "At 633 nm, by axis, ε is −3.0 + 14i at 45° from c, −0.87 + 17i along b and 2.3 + 14i at 26° from a. Depending on the polarisation, the reflectance runs from 46 to 53%, a contrast of 7 points.", "The absorption of a small sphere of it in water has no strong, clear peak between 0.5 and 5 eV, but rises to 84 μm² per μm³ by 5 eV. The sphere's plasmon needs ε₁ near −3.5 and a small ε₂.", "From 1.17 eV to 3.30 eV, ε₁ is negative for one polarisation and positive for another, and that is the widest of several such stretches. But to count as hyperbolic it has to be larger in size than ε₂ in both, and no such range is 0.05 eV wide. Within that stretch it comes nearest at 2.04 eV, where ε is −2.8 + 14i at 46° from c and 3.0 + 14i at 27° from a."]}, "run_times": {"this_property": ["r²SCAN single point with independent-particle optics (10 atoms, 288 k-points, 144-point k-mesh for the optics, 206 bands, k·p interpolation between the k-points): 1.7 min on 16 vCPUs (Intel Xeon)."]}}